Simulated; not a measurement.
{"formula": "(Br3)(AsF6)", "space_group": "P-1", "property": "relaxed structure and formation energy", "method": {"name": "r²SCAN+rVV10", "program": "dft", "known_error": "On crystals of molecules or chains in our tests, it missed measured formation enthalpies by 0.07 eV per atom and volumes by 3% on average; but in 131 F-rich crystals, r²SCAN+rVV10, mostly without a U, made every volume smaller than the measured one, by 6% on average. Its competing phases and elements may have used any of our builds. Put on one zero, their energies agreed within 0.13 meV per atom in nine of ten, but about one magnetic run in fifty ended in another state."}, "notes": ["The hull is built from a list of measured and predicted phases of these elements, in the same method. Most of those were relaxed by a learned potential and then loosely by DFT, which in a few left the potential's cell as it was.", "The cohesive energy is relative to free atoms, and not to free molecules.", "A label such as Br1 counts that element's sites, in the structure's order.", "The formation energy is relative to grey As, solid Br₂ and F₂ molecules.", "Our list of phases has no other structure of this formula, so none was compared.", "In a crystal of molecules, the gap in r²SCAN+rVV10 was typically 35 to 45% narrower than by G₀W₀ in our tests."], "structure": {"cell": {"a": 5.293, "b": 7.598, "c": 9.639, "alpha": 91.17, "beta": 79.49, "gamma": 80.23}, "sites": [["As", "2i", 0.0526, 0.2313, 0.1993], ["Br", "2i", 0.293, 0.2311, 0.5465], ["Br", "2i", 0.3203, 0.1789, 0.7797], ["Br", "2i", 0.4088, 0.6305, 0.1717], ["F", "2i", 0.0312, 0.0287, 0.2787], ["F", "2i", 0.0872, 0.4353, 0.1213], ["F", "2i", 0.1788, 0.6568, 0.6645], ["F", "2i", 0.1799, 0.7993, 0.8979], ["F", "2i", 0.2966, 0.1209, 0.0653], ["F", "2i", 0.2992, 0.2614, 0.2941]], "relaxed_in": "r²SCAN+rVV10", "before_relaxation": {"source": "a calculated one from the Materials Project", "space_group": "P-1", "cell": {"a": 5.432, "b": 7.659, "c": 9.787, "alpha": 87.59, "beta": 81.2, "gamma": 80.29}, "sites": [["As", "2i", 0.0697, 0.2169, 0.1963], ["Br", "2i", 0.298, 0.2314, 0.5483], ["Br", "2i", 0.31, 0.1976, 0.783], ["Br", "2i", 0.4205, 0.615, 0.1766], ["F", "2i", 0.0529, 0.0033, 0.263], ["F", "2i", 0.0995, 0.4316, 0.1297], ["F", "2i", 0.1473, 0.6918, 0.6667], ["F", "2i", 0.1646, 0.7943, 0.9023], ["F", "2i", 0.2996, 0.1285, 0.0612], ["F", "2i", 0.3163, 0.2285, 0.2929]]}}, "values": {"formation_energy_eV_per_atom": -1.552, "energy_above_hull_meV_per_atom": 0, "cohesive_energy_eV_per_atom": 2.83, "band_gap_eV": 2.01, "gap_is_direct": false, "least_direct_gap_eV": 2.05, "density_g_per_cm3": 3.79, "volume_Å3_per_atom": 18.76, "magnetic_order": "none", "dimensions_of_bonding": 0, "is_polar": false, "nearest_neighbours_Å": {"As–F": 1.72, "Br–Br": 2.3}, "neighbours": {"As": "6 F at 1.72 to 1.77 Å [AsF₆ octahedron]", "Br1": "1 Br at 2.32 Å and 1 F at 2.44 Å (Br–Br–F 174°)", "Br2": "2 Br at 2.30 and 2.32 Å (103° apart)", "Br3": "1 Br at 2.30 Å", "F1, F2, F3, F4 and F5": "1 As at 1.72 to 1.76 Å", "F6": "1 As at 1.77 Å and 1 Br at 2.44 Å (As–F–Br 128°)"}, "lowest_mixture_of_other_formulas": [{"formula": "(Br2)2(AsF6)", "space_group": "P2_1/c", "share_of_atoms": 0.55, "formation_energy_eV_per_atom": -1.417, "structure_is_by_analogy": true}, {"formula": "(Br2)(AsF6)", "space_group": "P-1", "share_of_atoms": 0.45, "formation_energy_eV_per_atom": -1.715, "structure_is_by_analogy": true}], "energy_above_that_mixture_meV_per_atom": 0}, "notes_on_the_results": {"notes": ["DFT reaches this structure both by itself and after a learned potential has taken the relaxation's first steps. No distortion of lower symmetry was looked for, except any that an order of spins or orbitals brings, so the crystal may be unstable against one.", "The strongest bonds, judged by their lengths, form separate AsF₆ and Br₃ groups, and the shortest contact between those is Br–F at 2.44 Å.", "No moments survive from a start with parallel spins.", "The band gap is indirect, from the zone-boundary point k = (0.5, 0.5, 0.5) to a point near k = (0.27, 0.31, −0.37). The least direct gap lies at a point near k = (0.38, 0.34, −0.33). Here k is in the reciprocal axes of the conventional cell."]}, "run_times": {"relaxation_and_ground_state": ["The learned potential PET-MAD, first guess at the structure, which DFT may not use (20 atoms): 13 s on 4 vCPUs (Intel Xeon).", "r²SCAN+rVV10 single point, 2 runs (20 atoms, 24 k-points, spin-polarised): 8 to 9 s each on 16 vCPUs (AMD EPYC).", "r²SCAN+rVV10 relaxation, 5 runs (20 atoms): from 9 s (24 k-points, 2 steps) to 18 s (24 k-points, 12 steps) on 16 vCPUs (AMD EPYC), summing to 65 s.", "r²SCAN+rVV10 single point with band energies, 3 runs (20 atoms, 24 k-points): from 7 s (bands at 30 k-points) to 9 s (bands at 132 k-points) on 16 vCPUs (AMD EPYC), summing to 24 s.", "Together these used 29 vCPU-minutes."]}}